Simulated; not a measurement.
{"title": "First ligand exchange, on hydroxylated monoclinic ZrO₂(-111), with 2.3 terminal OH, 2.3 bridging OH and 2.3 H₂O per nm²: SiCl₄ binds at O–H and loses Cl as HCl", "sort": "first ligand exchange", "process": "Steps of this sort occur in a precursor's half-cycle of atomic layer deposition. These molecules and this surface are one of many combinations that were calculated for comparison, and need not be a working process.", "equation": "O–H* + SiCl₄ → O–SiCl₃* + HCl", "notation": "A star marks what is bound to the surface.", "surface": "hydroxylated monoclinic ZrO₂(-111), with 2.3 terminal OH, 2.3 bridging OH and 2.3 H₂O per nm²", "molecules": ["SiCl₄, silicon tetrachloride", "HCl, hydrogen chloride"], "series": [{"series": "on several surfaces: SiCl₄ binds at X–H and loses Cl as HCl", "what_changes": "the surface", "here": "hydroxylated monoclinic ZrO₂(-111), with 2.3 terminal OH, 2.3 bridging OH and 2.3 H₂O per nm²"}, {"series": "on hydroxylated monoclinic ZrO₂(-111), with 2.3 terminal OH, 2.3 bridging OH and 2.3 H₂O per nm²: MCl₄ binds at O–H and loses Cl as HCl", "what_changes": "the central atom M", "here": "Si"}, {"series": "on hydroxylated monoclinic ZrO₂(-111), with 2.3 terminal OH, 2.3 bridging OH and 2.3 H₂O per nm²: a precursor of Si binds at O–H and loses Cl as HCl", "what_changes": "the rest of the precursor", "here": "SiCl₄"}], "method": {"slab": "The slab was cut from the bulk crystal, with 3 trilayers, of which the lowest is held. Water was partly split on it, at places that were sought with the learned potential PET-MAD and ranked in r²SCAN+rVV10. Its back has the same ending, which is held too. The cell has r²SCAN+rVV10's own lattice constants. For this record DFT relaxed all but the 54 held atoms of the slab's 144 (Zr₃₆H₂₄O₈₄), in a periodic cell of 11.97 by 12.18 Å at 114° (1.33 nm²) that is 30 Å high. Any DFT that went into making the slab beforehand, as for its lattice constants, was done in our DFT code, another plane-wave PAW code.", "dft": "Plane-wave PAW DFT in VASP 6.6.1, with a cutoff of 500 eV, the Γ point alone, Gaussian smearing of 0.01 eV and a dipole correction. Each gas is one molecule in a box, at the same cutoff. The PAW datasets are VASP's Cl_h, H_GW, O_GW_new, Si and Zr_sv_GW, whose projectors are applied in real space on slabs. Structures were converged on r²SCAN+rVV10's own forces, to 0.03 eV/Å unless a doubt says otherwise, by our optimiser, in which a learned potential only chooses the next point. Each energy is then a single point from a fresh start, with its total moment held at a whole number. Where a closed shell on a slab had orbitals that polarise easily, or a narrow gap, a start with opposed moments was tried too, and a triplet if that won, if the gap was narrow or, in r²SCAN+rVV10, if one atom had filled and empty levels close together. A molecule with a small gap was tried at other total moments. Other methods began from r²SCAN+rVV10's moments, and on a slab kept an open shell's total. The lowest state is given, and that search can miss a lower one. The values in HSE06-D3(BJ), rev-vdW-DF2 and RPBE are such single points on r²SCAN+rVV10's structures, and not those methods' own minima or saddles. RPBE has no dispersion term, so can put a state that dispersion binds, as it does a large adsorbed molecule, far too high. Short launches in RPBE start each run, seed its spins, and print the charges of r²SCAN+rVV10's orbitals, which they then hold still. Their energies and forces, of which VASP can warn, aren't used.", "search": "Paths were searched with the potential PET-MAD (PET-MAD-S 1.6, learned from r²SCAN without spin), with D3(BJ) added. From 20 choices of reacting atoms it relaxed 207 poses with the bonds half made, tried to climb from 32 of them to saddles, and drove the bonds from 20 other starts, and found 11 paths, repeats included. The choices were of these sorts: at an OH₂ bonded to one Zr, with that group's own hydrogen; at an OH bonded to one Zr, with that group's own hydrogen; at an OH bonded to two Zr, with that group's own hydrogen; at an OH₂ bonded to one Zr, with the proton of a neighbour, an OH bonded to one Zr; at an OH bonded to two Zr, with the proton of a neighbour, an OH bonded to one Zr; at an OH bonded to one Zr, with the proton of a neighbour, an OH₂ bonded to one Zr; at an OH bonded to one Zr, with the proton of a neighbour, an OH bonded to two Zr. A second learned potential made 172 further searches for saddles and relaxed 200 poses of the adsorbed gas. 4 of the lowest paths were then tried in DFT. The record gives one that runs downhill from the gas if there is one, and otherwise the lowest, preferring those without side reactions. Each saddle has a negative curvature in DFT, and was followed down on both sides. A lower path, or another reaction altogether, may exist. Any barrier between the gas and the path's start wasn't searched for in DFT.", "zero_point_terms": "They are harmonic, from the vibrations of 9 atoms at and around the reacting bonds, with all the others held. Each is for r²SCAN+rVV10's own states, and needn't suit a method whose value is between others. DFT's are from central differences of 0.03 Å, which soften the turning of an X–H, so that a free H₂'s or HF's reads up to about 200i cm⁻¹. "}, "known_errors": ["This sort of step missed our check against measurements. Against 4 measured apparent activation energies, of silanes with silica's OH and of water with Al–CH₃, with zero-point terms added, r²SCAN+rVV10 was off by 0.27 eV on average (31% of their mean size), and too low in 2. On the same structures the error was 0.26 eV (30%) in HSE06-D3(BJ), 0.28 eV (33%) in rev-vdW-DF2, 0.48 eV (56%) in RPBE. Of 5 differences over 0.3 eV between those cases, r²SCAN+rVV10 had the right sign in 3, and was off by 0.45 eV (55%) on average. One reference was measured in supercritical CO₂, and one is our slope through two measured rates. No barrier of a metal precursor, or on a nitride, was checked. As a rough test of energies, one molecule's ligand exchanges in r²SCAN+rVV10 released this share of a whole cycle's measured heat, which includes the film's condensation: 72% for Al₂O₃. These checks, and any counts of repeated searches, are from calculations in our DFT code, another code. On our DFT code's structures for 81 cases, VASP's barriers and energies differed from that code's by a mean 0.016 eV in r²SCAN+rVV10 (1.4% of their mean size), by 0.009 eV or less in HSE06-D3(BJ) and RPBE (under 1%), and by 0.031 eV in rev-vdW-DF2 (3%). In the 38 quickest of 64 cases that were repeated whole, r²SCAN+rVV10's values differed by a median 0.013 eV (1%). But three of those searches ended with another path or site, and had values up to fourfold, or 1.5 eV, apart.", "In 97 random steps of this kind, searched with one potential, a second search with twice the tries found a path more than 0.1 eV lower, or one with no barrier, in 16, where barriers averaged 0.9 eV. Three slower ones hadn't ended, and neither search can find a mechanism that wasn't among its routes.", "In our DFT code, a finer k-mesh moved barriers and reaction energies by under 0.01 eV on average (under 1%), and by 0.17 eV at most.", "Energies are electronic ones, extrapolated to no smearing, with no zero-point, thermal or entropy terms and no spin–orbit coupling. They hold for this slab and coverage, and the slab's size wasn't varied for this case."], "doubts": ["Some of these results are doubtful; see the notes after them."], "reacting_bonds": {"site_and_mechanism": "at an OH bonded to two Zr, with that group's own hydrogen", "bonds_to_form": ["H129–Cl147", "Si145–O125"], "bonds_to_break": ["O125–H129", "Si145–Cl147"]}, "outcome": "Three saddles were found on the path.", "values": [{"quantity": "barrier", "definition": "The energy of saddle 1 less that of the adsorbed complex. It's the path's largest rise from a minimum to a later saddle. The path itself starts 1.09 eV above the latter, and no barrier between those two was calculated. In RPBE, another of the path's saddles or minima gives a larger value, which is the one given.", "eV": {"r²SCAN+rVV10": 1.29, "HSE06-D3(BJ)": 1.33, "rev-vdW-DF2": 1.1, "RPBE": 0.62}}, {"quantity": "saddle's energy from the gas", "definition": "The energy of saddle 1 less that of the reactants apart. It's negative where the saddle lies below the gas's level. In RPBE, another of the path's saddles or minima gives a larger value, which is the one given.", "eV": {"r²SCAN+rVV10": -0.22, "HSE06-D3(BJ)": -0.33, "rev-vdW-DF2": -0.09, "RPBE": 1.44}}, {"quantity": "reverse barrier, out of an earlier well", "definition": "The energy of saddle 1 less that of intermediate 2. It's the largest such rise on the way back from the path's end. In RPBE, another of the path's saddles or minima gives a larger value, which is the one given. Intermediate 2 comes before the step's own change is complete, and from the path's end back to it the largest rise is only 0.39 eV in r²SCAN+rVV10.", "eV": {"r²SCAN+rVV10": 0.72, "HSE06-D3(BJ)": 0.79, "rev-vdW-DF2": 0.61, "RPBE": 0.62}, "agreement": "The slab's 3 methods with dispersion span 0.18 eV, or 25% of r²SCAN+rVV10's value.", "zero_point_term_to_add_eV": {"r²SCAN+rVV10": 0.0}}, {"quantity": "largest rise", "definition": "Each method's own largest rise from one state to a later one, between the reactants and the products, among the states that it calculated. In r²SCAN+rVV10 it's from the adsorbed complex to saddle 1.", "eV": {"r²SCAN+rVV10": 1.29, "HSE06-D3(BJ)": 1.33, "rev-vdW-DF2": 1.1, "RPBE": 1.44}}, {"quantity": "adsorption energy", "definition": "The energy of the adsorbed complex less that of the reactants apart. It's negative where the gas binds. The value includes a change of the surface's own, in which O133–H137 parted. Places near the reacting sites were searched, and DFT also began from the lowest pose of a separate search over the whole face.", "eV": {"r²SCAN+rVV10": -1.51, "HSE06-D3(BJ)": -1.67, "rev-vdW-DF2": -1.19, "RPBE": 0.81}}, {"quantity": "reaction energy", "definition": "The energy of the products apart less that of the reactants apart. It's negative where the step releases energy. The surface after was relaxed from this path's end, and may not be in its lowest form.", "eV": {"r²SCAN+rVV10": -0.69, "HSE06-D3(BJ)": -0.85, "rev-vdW-DF2": -0.55, "RPBE": 0.35}}, {"quantity": "reaction energy to the lowest product found"}, {"quantity": "reaction energy before anything leaves", "definition": "The energy of the path's end less that of the reactants apart.", "eV": {"r²SCAN+rVV10": -0.75, "HSE06-D3(BJ)": -0.94, "rev-vdW-DF2": -0.6, "RPBE": 0.82}}, {"quantity": "desorption energy of what leaves", "definition": "The energy of the products apart less that of the path's end. It includes the surface's relaxation afterwards, and no barrier to it was searched for.", "eV": {"r²SCAN+rVV10": 0.06, "HSE06-D3(BJ)": 0.08, "rev-vdW-DF2": 0.04, "RPBE": -0.47}}], "rate_constants": {"about": "log₁₀ of rates in s⁻¹ over one saddle at one site, by harmonic transition-state theory. Each takes its method's energies, and r²SCAN+rVV10's quantum vibrations of the atoms that the zero-point terms cover, with those under 50 cm⁻¹ raised to that. The spread is that of the methods with dispersion. It isn't the whole error, since tunnelling, other paths, anharmonic motion and the other atoms' entropy are left out. None is given where a barrier is too low for the theory, or from a molecule that the method binds by under 3kT. They haven't been checked against measurements, and aren't rates of growth or etching.", "tables": [{"of": "From the gas over saddle 1. It's for a free site and an ideal gas at 1 Torr, and holds while adsorbed molecules mostly desorb again. None is given where they would mostly fill the site. In RPBE another saddle or minimum gives a larger rise, so there the step is probably slower.", "rates": [{"celsius": 200, "log10_per_second": {"r²SCAN+rVV10": null, "HSE06-D3(BJ)": null, "rev-vdW-DF2": 1.0, "RPBE": -14.0}}, {"celsius": 300, "log10_per_second": {"r²SCAN+rVV10": 2.2, "HSE06-D3(BJ)": null, "rev-vdW-DF2": 1.0, "RPBE": -11.3}}, {"celsius": 400, "log10_per_second": {"r²SCAN+rVV10": 2.0, "HSE06-D3(BJ)": 2.9, "RPBE": -9.5}, "spread_in_decades": 1.8}]}, {"of": "From the adsorbed complex over saddle 1. The molecule can desorb instead, so this doesn't rank gases by how readily they react. In RPBE another saddle or minimum gives a larger rise, so there the step is probably slower. ", "rates": [{"log10_per_second": {"RPBE": null}, "spread_in_decades": 3.1}, {"celsius": 200, "log10_per_second": {"r²SCAN+rVV10": 0.1, "HSE06-D3(BJ)": -0.3, "rev-vdW-DF2": 2.1, "RPBE": null}, "spread_in_decades": 2.4}, {"celsius": 300, "log10_per_second": {"r²SCAN+rVV10": 2.5, "HSE06-D3(BJ)": 2.2, "RPBE": null}, "spread_in_decades": 2.0}, {"celsius": 400, "log10_per_second": {"HSE06-D3(BJ)": 3.9, "rev-vdW-DF2": 5.6, "RPBE": null}, "spread_in_decades": 1.7}]}, {"of": "Backwards from intermediate 2 over saddle 1. In RPBE another saddle or minimum gives a larger rise, so there the step is probably slower.", "rates": [{"log10_per_second": {"r²SCAN+rVV10": 2.6, "HSE06-D3(BJ)": 1.6, "rev-vdW-DF2": null, "RPBE": null}}, {"celsius": 200, "log10_per_second": {"r²SCAN+rVV10": null, "HSE06-D3(BJ)": 3.9, "rev-vdW-DF2": null, "RPBE": null}}]}]}, "notes": ["Where two minima follow each other on the path, the saddle between them wasn't located. They can differ in conformation or in bonding.", "DFT's first path began with a bond already parted or formed, and the way there raised its top to +0.24 eV from the reactants apart in r²SCAN+rVV10. It then tried the proposed paths that start whole and whose saddles lay below that. This record gives the second path. The first's last energy is -0.71 eV.", "HSE06-D3(BJ)'s exact exchange is on VASP's coarser grid (PRECFOCK = Fast). "], "states": {"about": "All of these are r²SCAN+rVV10's, unless a key names another method. An atom's number is its place in the cell, and a bonded neighbour is any atom within about 1.3 times the sum of the covalent radii, which at a saddle can be a mere contact. Energies count from the surface before the step, with any arriving gas far away. An imaginary wavenumber is from DFT's curvature along a direction that the optimiser's model gave, so its size is roughly a lower limit. Stiff vibrations are the harmonic ones above 1300 cm⁻¹, of the atoms around the reacting bonds alone. A slab's gap and edges are those of the whole thin slab at its k-points, surface states and underside included, so they aren't the material's own. Where a molecule has no bound empty level, its LUMO is a state of its box. The dipole is the whole cell's, and is positive where its positive end is on top. Bader's charges are from VASP's smooth valence density, in basins that critic2 found, and in tests lay up to 0.23 e from those of our DFT code (about 6% of Si's, and 10% of H's). ", "in_order": [{"state": "the surface before the step", "is": "a minimum", "lengths_Å": {"O125–H129": 0.98}, "stiff_vibrations_per_cm": [3545], "bonded_neighbours_Å": {"O125": "H129 0.98, Zr115 2.18, Zr101 2.23", "H129": "O125 0.98"}, "bader_charges_e": {"O125": -1.37, "H129": 0.66}, "gap_eV": {"r²SCAN+rVV10": 4.48, "HSE06-D3(BJ)": 5.58}, "band_edges_from_the_vacuum_eV": {"r²SCAN+rVV10": {"highest_filled": -6.65, "lowest_empty": -2.17}, "HSE06-D3(BJ)": {"highest_filled": -7.37, "lowest_empty": -1.79}}, "dipole_e_Å": -0.01}, {"state": "the arriving gas", "is": "a molecule of SiCl₄", "lengths_Å": {"Si145–Cl147": 2.02}, "bonded_neighbours_Å": {"Si145": "Cl147 2.02, Cl149 2.02, Cl148 2.02, Cl146 2.02", "Cl147": "Si145 2.02"}, "bader_charges_e": {"Si145": 2.91, "Cl147": -0.73}, "homo_lumo_gap_eV": {"r²SCAN+rVV10": 7.12, "HSE06-D3(BJ)": 7.92}}, {"state": "the adsorbed complex", "is": "a minimum off the path, the lowest that was found with the gas whole, which may lie at another site", "energy_eV": -1.51, "lengths_Å": {"Si145–Cl147": 2.31, "Si145–O123": 1.77, "Si145–O133": 1.8}, "stiff_vibrations_per_cm": [3590], "bonded_neighbours_Å": {"O123": "Si145 1.77, Zr102 2.22, Zr112 2.35, Zr117 2.53", "O133": "H139 0.97, Si145 1.80, Zr112 2.28", "Si145": "O123 1.77, O133 1.80, Cl146 2.17, Cl148 2.17, Cl149 2.26, Cl147 2.31", "Cl147": "Si145 2.31, Zr117 2.65"}, "bader_charges_e": {"O123": -1.49, "O133": -1.42, "Si145": 2.98, "Cl147": -0.73, "sum over the atoms from the gas": 0.01}, "gap_eV": {"r²SCAN+rVV10": 4.07, "HSE06-D3(BJ)": 5.08}, "dipole_e_Å": -0.67, "other_bonds_since_the_reactants": "Zr117–Cl147, O123–Si145, O132–H137 and O133–Si145 formed, and O133–H137 parted"}, {"state": "the path's start", "is": "a minimum", "energy_eV": -0.42, "lengths_Å": {"H129–Cl147": 3.35, "Si145–O125": 3.36, "O125–H129": 0.97, "Si145–Cl147": 2.03}}, {"state": "saddle 1", "is": "a saddle", "energy_eV": -0.22, "lengths_Å": {"H129–Cl147": 3.01, "Si145–O125": 2.41, "O125–H129": 0.97, "Si145–Cl147": 2.08}, "angles_deg": {"O125–H129–Cl147": 69, "Si145–Cl147–H129": 61, "H129–O125–Si145": 96, "Cl147–Si145–O125": 77}, "stiff_vibrations_per_cm": [3634], "bonded_neighbours_Å": {"O125": "H129 0.97, Zr115 2.26, Zr101 2.27", "H129": "O125 0.97", "Si145": "Cl146 2.03, Cl148 2.03, Cl149 2.06, Cl147 2.08", "Cl147": "Si145 2.08, Zr115 2.92"}, "bader_charges_e": {"O125": -1.36, "H129": 0.66, "Si145": 2.88, "Cl147": -0.72}, "gap_eV": {"r²SCAN+rVV10": 4.42, "HSE06-D3(BJ)": 5.52}, "dipole_e_Å": -0.17, "other_bonds_since_the_reactants": "Zr115–Cl147 formed"}, {"state": "intermediate 1", "is": "a minimum", "energy_eV": -0.43, "lengths_Å": {"H129–Cl147": 2.93, "Si145–O125": 1.84, "O125–H129": 0.98, "Si145–Cl147": 2.18}, "other_bonds_since_the_reactants": "Zr115–Cl147 formed"}, {"state": "saddle 2", "is": "a saddle", "energy_eV": -0.38, "lengths_Å": {"H129–Cl147": 3.08, "Si145–O125": 1.77, "O125–H129": 0.99, "Si145–Cl147": 2.3}, "angles_deg": {"O125–H129–Cl147": 56, "Si145–Cl147–H129": 48, "H129–O125–Si145": 109, "Cl147–Si145–O125": 81}, "stiff_vibrations_per_cm": [3323], "bonded_neighbours_Å": {"O125": "H129 0.99, Si145 1.77, Zr101 2.39, Zr115 2.45", "H129": "O125 0.99", "Si145": "O125 1.77, Cl146 2.05, Cl149 2.09, Cl148 2.12, Cl147 2.30", "Cl147": "Si145 2.30, Zr115 2.68"}, "bader_charges_e": {"O125": -1.5, "H129": 0.7, "Si145": 2.92, "Cl147": -0.69}, "gap_eV": {"r²SCAN+rVV10": 4.39, "HSE06-D3(BJ)": 5.49}, "dipole_e_Å": -0.41, "other_bonds_since_the_reactants": "Zr115–Cl147 formed"}, {"state": "intermediate 2", "is": "a minimum", "energy_eV": -0.93, "lengths_Å": {"H129–Cl147": 2.95, "Si145–O125": 1.63, "O125–H129": 1.01, "Si145–Cl147": 3.69}, "stiff_vibrations_per_cm": [2925], "bonded_neighbours_Å": {"O125": "H129 1.01, Si145 1.63, Zr101 2.43", "H129": "O125 1.01", "Si145": "O125 1.63, Cl146 2.00, Cl149 2.03, Cl148 2.07", "Cl147": "Zr115 2.48"}, "bader_charges_e": {"O125": -1.53, "H129": 0.72, "Si145": 2.99, "Cl147": -0.7}, "gap_eV": {"r²SCAN+rVV10": 4.25, "HSE06-D3(BJ)": 5.3}, "dipole_e_Å": -0.1, "other_bonds_since_the_reactants": "Zr115–Cl147 formed, and Zr115–O125 parted"}, {"state": "intermediate 3", "is": "a minimum", "energy_eV": -0.93, "lengths_Å": {"H129–Cl147": 1.87, "Si145–O125": 1.63, "O125–H129": 1.02, "Si145–Cl147": 3.72}, "other_bonds_since_the_reactants": "Zr115–Cl147 and Zr116–Cl148 formed, and Zr115–O125 parted"}, {"state": "saddle 3", "is": "a saddle", "energy_eV": -0.37, "lengths_Å": {"H129–Cl147": 1.31, "Si145–O125": 1.59, "O125–H129": 1.91, "Si145–Cl147": 3.71}, "angles_deg": {"O125–H129–Cl147": 149, "Si145–Cl147–H129": 15, "H129–O125–Si145": 89, "Cl147–Si145–O125": 56}, "imaginary_wavenumber_per_cm": 272, "stiff_vibrations_per_cm": [2551], "bonded_neighbours_Å": {"O125": "Si145 1.59, Zr101 2.27", "H129": "Cl147 1.31", "Si145": "O125 1.59, Cl146 2.03, Cl149 2.07, Cl148 2.08", "Cl147": "H129 1.31, Zr115 2.76"}, "bader_charges_e": {"O125": -1.52, "H129": 0.38, "Si145": 2.97, "Cl147": -0.37}, "gap_eV": {"r²SCAN+rVV10": 4.4, "HSE06-D3(BJ)": 5.49}, "dipole_e_Å": -0.1, "other_bonds_since_the_reactants": "Zr115–Cl147 formed, and Zr115–O125 parted"}, {"state": "the path's end", "is": "a minimum", "energy_eV": -0.75, "lengths_Å": {"H129–Cl147": 1.3, "Si145–O125": 1.59, "O125–H129": 3.41, "Si145–Cl147": 3.87}, "stiff_vibrations_per_cm": [2699], "bonded_neighbours_Å": {"O125": "Si145 1.59, Zr101 2.30, Zr115 2.41", "H129": "Cl147 1.30", "Si145": "O125 1.59, Cl146 2.02, Cl148 2.05, Cl149 2.10", "Cl147": "H129 1.30, Zr115 2.98"}, "bader_charges_e": {"O125": -1.53, "H129": 0.32, "Si145": 2.98, "Cl147": -0.34}, "gap_eV": {"r²SCAN+rVV10": 4.43, "HSE06-D3(BJ)": 5.53}, "dipole_e_Å": 0.06, "other_bonds_since_the_reactants": "Zr115–Cl147 formed"}, {"state": "the surface after the step", "is": "a minimum", "lengths_Å": {"Si145–O125": 1.58}, "bonded_neighbours_Å": {"O125": "Si145 1.58, Zr101 2.22, Zr115 2.31", "Si145": "O125 1.58, Cl146 2.02, Cl148 2.04, Cl149 2.06"}, "bader_charges_e": {"O125": -1.53, "Si145": 2.99}, "gap_eV": {"r²SCAN+rVV10": 4.44, "HSE06-D3(BJ)": 5.54}, "band_edges_from_the_vacuum_eV": {"r²SCAN+rVV10": {"highest_filled": -6.61, "lowest_empty": -2.17}, "HSE06-D3(BJ)": {"highest_filled": -7.33, "lowest_empty": -1.79}}, "dipole_e_Å": 0.02, "other_bonds_since_the_reactants": "Zr115–Cl149 formed"}, {"state": "the leaving gas", "is": "a molecule of HCl", "lengths_Å": {"H129–Cl147": 1.28}, "stiff_vibrations_per_cm": [2973], "bonded_neighbours_Å": {"H129": "Cl147 1.28", "Cl147": "H129 1.28"}, "bader_charges_e": {"H129": 0.28, "Cl147": -0.28}, "homo_lumo_gap_eV": {"r²SCAN+rVV10": 7.8, "HSE06-D3(BJ)": 8.31}}]}, "structures": {"about": "Positions in Å of the reacting groups and the atoms that hold them, with the vacuum along +z. The slab is periodic in its plane, so two bonded atoms may be printed a cell apart. The minima and saddles are r²SCAN+rVV10's.", "the path's start": "Zr101 7.83 5.47 14.59; Zr115 5.06 7.30 15.20; O125 6.68 6.30 16.27; H129 6.34 5.52 16.74; Si145 6.66 7.15 19.51; Cl146 8.52 7.43 18.79; Cl147 5.25 8.17 18.47; Cl148 6.22 5.17 19.46; Cl149 6.59 7.79 21.43", "saddle 1": "Zr101 7.86 5.47 14.57; Zr115 5.05 7.33 15.22; O125 6.67 6.22 16.35; H129 6.22 5.37 16.54; Si145 6.89 6.91 18.65; Cl146 8.55 7.79 17.87; Cl147 5.00 7.62 18.13; Cl148 7.07 4.91 18.93; Cl149 6.93 7.63 20.58", "saddle 2": "Zr101 7.91 5.45 14.50; Zr115 5.01 7.34 15.25; O125 6.68 6.02 16.47; H129 6.27 5.12 16.36; Si145 6.95 6.32 18.19; Cl146 8.33 7.82 17.98; Cl147 4.94 7.41 17.93; Cl148 8.05 4.51 18.33; Cl149 6.50 6.30 20.23", "saddle 3": "Zr101 7.87 5.43 14.58; Zr115 4.96 7.34 15.19; O125 7.18 5.94 16.68; H129 5.75 6.61 17.76; Si145 8.00 5.60 17.99; Cl146 8.93 7.22 18.77; Cl147 4.81 7.50 17.94; Cl148 9.32 4.00 18.07; Cl149 6.66 4.99 19.45", "the path's end": "Zr101 7.85 5.44 14.55; Zr115 5.03 7.29 15.26; O125 6.83 6.24 16.46; H129 4.51 7.03 18.83; Si145 7.39 5.93 17.91; Cl146 8.38 7.49 18.73; Cl147 4.09 7.95 18.01; Cl148 8.54 4.24 18.14; Cl149 5.88 5.44 19.27"}, "notes_on_the_results": {"doubts": ["The path's start lies 1.09 eV above the adsorbed complex. No path up to it was converged, so a higher saddle may lie there. Or a much easier way may start from that complex.", "By the adsorbed complex, O133–H137 parted too. The equation doesn't show that, and the energies include it."]}, "run_times": ["search for the step's paths with the learned potential PET-MAD and D3(BJ) (149 atoms): 6,359 s on 16 vCPUs (Intel Xeon).", "first guesses at the step's saddles with the learned potential PET-MAD and D3(BJ) (149 atoms): 456 s on 16 vCPUs (Intel Xeon).", "searches for saddles and their ends with a learned potential, and not DFT, 3 runs (149 atoms): 18 to 689 s each on one shared H100.", "turning groups about their bonds, with no energies: 3 s on 4 vCPUs (Intel Xeon).", "relaxations with a learned potential, and not DFT, 2 runs (147 to 149 atoms): 28 to 37 s each on one shared H100.", "checks of the proposed structures with the learned potential PET-MAD and D3(BJ), 2 runs (149 atoms): 37 to 561 s each on 8 vCPUs (Intel Xeon).", "r²SCAN+rVV10 relaxation in VASP, with the learned potential PET-MAD choosing the steps, 12 runs (144 to 149 atoms): 503 to 2,608 s each on 32 vCPUs (AMD EPYC, Intel Xeon).", "r²SCAN+rVV10 single point in VASP, after a rough start in RPBE, 26 runs (144 to 149 atoms): 328 to 664 s each on 32 vCPUs (AMD EPYC, Intel Xeon).", "r²SCAN+rVV10 relaxation of a molecule in VASP, with the learned potential PET-MAD choosing the steps, 3 runs (2 to 5 atoms): 49 to 163 s each on 8 vCPUs (AMD EPYC).", "r²SCAN+rVV10 single point of a molecule in VASP, after a rough start in RPBE, 3 runs (2 to 5 atoms): 91 to 122 s each on 8 vCPUs (AMD EPYC, Intel Xeon).", "r²SCAN+rVV10 search for saddles and their ends in VASP, with the learned potential PET-MAD choosing the steps, 4 runs (149 atoms): 7,397 to 29,378 s each on 32 vCPUs (AMD EPYC, Intel Xeon).", "search for the lowest product with the learned potential PET-MAD and D3(BJ) (149 atoms): 606 s on 16 vCPUs (AMD EPYC).", "relaxations with the learned potential PET-MAD and D3(BJ) (147 atoms): 83 s on 16 vCPUs (AMD EPYC).", "rev-vdW-DF2 single point in VASP, after a rough start in RPBE, 14 runs (144 to 149 atoms): 354 to 679 s each on 16 vCPUs (AMD EPYC, Intel Xeon).", "RPBE single point in VASP, after a rough start in RPBE, 14 runs (144 to 149 atoms): 324 to 611 s each on 16 vCPUs (AMD EPYC, Intel Xeon).", "HSE06-D3(BJ) single point in VASP, after a rough start in RPBE, 14 runs (144 to 149 atoms): 986 to 2,145 s each on 32 vCPUs (AMD EPYC, Intel Xeon).", "rev-vdW-DF2 single point of a molecule in VASP, after a rough start in RPBE, 3 runs (2 to 5 atoms): 30 to 49 s each on 8 vCPUs (AMD EPYC, Intel Xeon).", "RPBE single point of a molecule in VASP, after a rough start in RPBE, 3 runs (2 to 5 atoms): 14 to 26 s each on 8 vCPUs (Intel Xeon).", "HSE06-D3(BJ) single point of a molecule in VASP, after a rough start in RPBE, 3 runs (2 to 5 atoms): 26 to 42 s each on 8 vCPUs (AMD EPYC, Intel Xeon).", "r²SCAN+rVV10 force constants by finite differences in VASP, 15 runs (144 to 149 atoms): 2,782 to 37,125 s each on 32 vCPUs (AMD EPYC, Intel Xeon).", "r²SCAN+rVV10 force constants by finite differences in VASP, 3 runs (2 to 5 atoms): 288 to 1,068 s each on 8 vCPUs (AMD EPYC, Intel Xeon)."]}